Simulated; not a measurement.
{"formula": "BaCaPI", "space_group": "R3m", "property": "band gap", "method": {"name": "HSE06, without phonons or spin–orbit coupling, but for the values that name the coupling", "program": "dft", "known_error": "In our tests on 150 semiconductors to which it gave 1 to 4 eV, HSE06 missed the measured gap by 0.3 eV on average, and was up to about 1 eV too narrow in ionic ones."}, "notes": ["The change that spin–orbit coupling makes to the gap is from HSE06 made self-consistent with it.", "Coordinates of k are in the reciprocal axes of the conventional cell."], "structure": {"cell": {"a": 4.49, "c": 23.553}, "sites": [["Ba", "3a", 0, 0, 0], ["Ca", "3a", 0, 0, 0.4638], ["P", "3a", 0, 0, 0.7408], ["I", "3a", 0, 0, 0.224]], "relaxed_in": "r²SCAN+rVV10", "starting_structure": "a calculated one from the Open Quantum Materials Database"}, "values": {"band_gap_eV": 2.13, "gap_type": "indirect", "valence_top_at": "Γ", "conduction_bottom_at": "zone-boundary point k = (0, 0.5, 1)", "least_direct_gap_eV": 2.26, "least_direct_gap_at": "zone-boundary point k = (0, 0.5, 1)", "band_gap_with_spin_orbit_eV": 2.09, "least_direct_gap_with_spin_orbit_eV": 2.25}, "ground_state": {"method": "r²SCAN+rVV10", "program": "dft", "energy_above_hull_meV_per_atom": 27, "band_gap_eV": 1.69, "band_gap_with_spin_orbit_eV": 1.66, "magnetic_order": "none"}, "run_times": {"this_property": ["HSE06 single point with band energies (4 atoms, 64 k-points, bands at 3 k-points): 16 s on 16 vCPUs (Intel Xeon).", "HSE06 single point (4 atoms, 32 k-points): 14 s on 16 vCPUs (Intel Xeon).", "HSE06+SOC single point (4 atoms, 32 k-points): 35 s on 16 vCPUs (Intel Xeon).", "Together these used 17 vCPU-minutes."]}}